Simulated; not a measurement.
{"material": "amorphous SiO₂/largely crystalline HfO₂ with an oxide layer of 50% Mo and 50% P", "family": "dipole layers between amorphous silica and largely crystalline hafnia", "design": {"dopant": "Mo", "codopant": "P", "share": 50}, "added_cations_1e14_per_cm2": {"Mo": 3.63, "P": 3.63}, "method": "Learned potentials made this structure. NEP89 quenched the two films, and PET-MAD relaxed them, and then, with every mass set to 25 u, melted the middle of the stack at 5000 K, held it at 3200 K for 4.5 ps, cooled it to 1400 K in 9 ps and then to 100 K, and relaxed it. r²SCAN at 500 eV (PAW, Γ point, dipole correction) then relaxed it for up to 12 steps, towards 0.12 eV/Å. Atoms tagged 0 stayed where the potentials put them, and those tagged 2 moved as one body. The undoped stacks' and crystalline oxides' values were calculated beforehand in the DFT code, with the same PAW files. A threshold shift is the vacuum step of a blank, which is the same stack with a layer of HfO₂, less this stack's. In trials with P alone, no chain of bonds joined the silica to the hafnia in 3 of 16 cells. The shift of such a cell is that of two separate faces with the oxide between them, and not of a bonded gate stack.", "check_against_measurements": "This method missed its check: for six elements, differences between mean shifts were 0.32 V off, where 0.25 was allowed and predicting no change gives 0.44. That supports a large change's direction, and not its size. The other quantities are unchecked. No measured shift was compared for Mo. No measured shift was compared for P.", "limits": "There is no silicon channel, gate metal or fixed charge, and the layer was put at the interface by hand. The potentials have no explicit long-range electrostatics. PET-MAD's energies favour large dipoles more than r²SCAN's do, so it probably exaggerates differences between layers. The slab's free faces can set its gap. The melt's height is fixed by an assumed volume for each oxide, which the added thickness mostly repeats.", "note": "This is one small glass. Its step scatters from glass to glass by 0.6 to 1.2 V, depending on the layer, so only the mean of many is a prediction. A state's shares are as the DFT code divides it among the atoms, and another division would give other shares.", "zero_of_the_shifts": "The blank only adds HfO₂ to HfO₂, which should shift nothing, yet its vacuum step lies 0.26 ± 0.05 V from that of the stack with no layer, for an unknown cause. So the zero of these shifts is unsure by about that much, and those from the blank were mostly more negative than the measured ones.", "threshold_shift_of_all_cells_V": {"mean": -0.335, "standard_error": 0.084, "cells": 124, "mean_from_the_stack_with_no_layer": -0.061}, "r2SCAN": {"vacuum_step_hafnia_less_silica_eV": -2.389, "slab_gap_eV": 1.641, "highest_filled_state_shares": {"O": 0.95, "Si": 0.04, "Hf": 0.01, "P": 0.0, "Mo": 0.0}, "lowest_empty_state_shares": {"O": 0.38, "Si": 0.0, "Hf": 0.05, "P": 0.0, "Mo": 0.57}, "threshold_shift_V": 0.714, "largest_force_left_eV_per_angstrom": 0.111, "dopants": {"Mo": {"effective_coordination_number": 3.99, "oxygen_bond_angstrom": 1.797, "share_of_its_oxygens_on_Si": 0.18, "share_of_its_oxygens_on_Hf": 0.41}, "P": {"effective_coordination_number": 3.93, "oxygen_bond_angstrom": 1.533, "share_of_its_oxygens_on_Si": 0.0, "share_of_its_oxygens_on_Hf": 0.73}}, "Si_O_Si_bridges": 45, "oxygens_on_one_Si": 6, "O_O_bonds": 0}, "structure_from_the_learned_potentials": {"cell_angstrom": [10.5, 10.5, 31.0], "elements": "O O O Si O O O Si Si Si O O O O Si O O O O O O O O O O Si Si O O O Si Si O Si O O Si O O O Si Si Si O Si O O Si O O O O O O O O Si O Si O O Si Si O Si O Si Si O Si O O O Hf O O Hf O O Hf O O O Hf O O Hf Hf Hf O O Hf Hf O O O Hf Hf O O O O O O O Hf O Hf Hf Hf O O O O O O O Hf O O Hf O O Hf O Hf O O O Hf Hf O Hf O O O O O O O O Hf Hf O O O P O O O O O O O O P Mo Mo O O Mo O P P O O O O O O O Mo O O", "tags": "100111011010110110000010100110101110001000001010011100100010110000110111221221111112122221112211212222122111121212221111221121111111212112222121111111111111111111111111111111", "positions_angstrom": [[8.803, 1.258, 13.515], [8.244, 7.063, 5.314], [1.873, 1.411, 7.134], [4.005, 4.225, 12.14], [3.715, 5.816, 12.442], [2.539, 6.385, 10.286], [1.326, 9.439, 7.403], [6.712, 6.526, 10.803], [10.02, 2.672, 9.814], [7.905, 9.722, 8.61], [7.875, 3.881, 13.773], [9.821, 8.393, 6.592], [9.108, 9.839, 11.744], [2.814, 3.204, 12.364], [4.308, 3.884, 6.523], [2.203, 0.641, 11.935], [6.038, 2.224, 9.77], [9.495, 9.501, 8.939], [7.973, 9.884, 5.399], [5.726, 4.216, 5.799], [7.394, 2.097, 5.667], [3.8, 10.243, 7.628], [0.533, 2.427, 13.145], [7.485, 3.846, 7.716], [7.254, 5.735, 9.488], [7.238, 3.66, 6.103], [0.405, 1.994, 6.883], [0.983, 2.653, 10.536], [6.795, 5.665, 12.178], [1.698, 5.361, 7.87], [6.046, 0.747, 10.527], [2.68, 9.256, 8.25], [4.444, 4.121, 10.591], [3.13, 10.036, 11.168], [9.082, 1.756, 10.771], [7.784, 0.582, 7.729], [1.443, 4.853, 6.339], [3.001, 4.612, 5.828], [5.25, 3.74, 13.056], [8.394, 4.509, 5.324], [8.338, 4.94, 8.574], [3.43, 1.327, 7.523], [1.965, 6.646, 8.809], [0.536, 7.417, 8.866], [8.844, 8.284, 12.02], [4.382, 4.26, 8.127], [9.355, 4.16, 9.599], [0.031, 8.687, 7.995], [7.431, 8.528, 7.571], [2.383, 9.743, 9.757], [4.594, 0.182, 10.95], [6.9, 0.909, 11.878], [0.649, 3.451, 6.246], [0.347, 5.81, 5.536], [7.738, 7.769, 10.962], [4.195, 2.248, 6.436], [9.213, 5.822, 5.851], [9.158, 5.789, 7.478], [6.549, 4.641, 13.407], [9.852, 1.128, 6.003], [5.181, 7.043, 10.619], [1.605, 2.191, 11.998], [8.248, 0.815, 6.175], [3.086, 7.684, 8.19], [8.273, 8.459, 6.156], [10.147, 2.132, 8.278], [3.683, 6.989, 11.292], [4.739, 3.165, 9.347], [3.798, 1.894, 8.995], [8.514, 0.836, 12.01], [3.308, 8.509, 11.803], [6.81, 10.034, 9.734], [9.216, 1.069, 23.41], [5.292, 9.906, 24.111], [1.352, 4.94, 19.912], [4.019, 2.763, 25.308], [5.492, 6.226, 23.798], [10.245, 6.999, 20.29], [9.704, 7.849, 22.852], [2.274, 4.175, 21.675], [0.939, 2.64, 21.662], [8.892, 4.418, 20.548], [5.793, 0.655, 19.681], [2.912, 7.789, 25.054], [0.265, 0.01, 18.574], [1.124, 4.439, 23.615], [5.386, 2.693, 23.768], [7.846, 1.026, 24.946], [0.454, 6.435, 23.598], [9.883, 8.717, 17.015], [3.223, 0.916, 20.867], [7.186, 0.573, 21.318], [2.672, 4.442, 24.917], [3.473, 9.744, 25.503], [8.954, 3.946, 23.126], [5.193, 8.562, 19.302], [0.054, 2.637, 23.875], [0.09, 1.264, 20.3], [6.091, 8.174, 24.6], [6.94, 6.014, 25.295], [3.878, 4.346, 23.272], [6.406, 4.412, 23.391], [0.18, 10.134, 21.388], [8.806, 9.547, 24.908], [1.218, 8.384, 24.145], [9.937, 5.153, 19.176], [8.747, 1.505, 20.611], [8.548, 8.031, 21.065], [5.441, 2.795, 19.607], [8.067, 7.648, 24.469], [6.155, 4.613, 19.828], [9.215, 2.696, 25.428], [8.39, 2.317, 16.125], [1.541, 2.772, 25.48], [1.642, 6.198, 25.359], [1.196, 0.78, 23.94], [7.946, 9.498, 22.32], [7.27, 4.864, 21.523], [6.626, 0.691, 16.904], [7.857, 9.491, 19.717], [10.303, 9.876, 23.346], [3.946, 7.816, 23.396], [1.57, 9.758, 16.554], [2.821, 4.447, 18.374], [6.23, 0.083, 25.686], [5.384, 6.538, 19.775], [2.888, 8.73, 20.779], [3.549, 3.598, 20.238], [8.993, 6.77, 15.626], [1.784, 7.133, 20.22], [6.523, 9.622, 18.208], [0.35, 2.642, 16.01], [7.978, 4.34, 24.793], [5.234, 6.127, 21.67], [6.509, 0.965, 23.381], [1.854, 6.209, 22.027], [4.556, 3.568, 17.908], [6.74, 2.779, 25.276], [9.37, 6.072, 24.805], [3.896, 0.967, 23.432], [4.097, 6.054, 25.317], [9.514, 2.877, 14.346], [2.771, 1.162, 25.079], [3.372, 6.283, 19.195], [3.536, 0.137, 18.516], [9.027, 6.501, 18.008], [0.652, 9.314, 17.73], [0.892, 7.531, 14.571], [5.283, 9.814, 21.822], [3.502, 5.115, 16.344], [6.046, 3.044, 15.998], [5.827, 5.894, 17.56], [5.961, 5.398, 14.823], [10.056, 2.985, 18.538], [0.848, 4.703, 17.416], [0.608, 3.128, 17.395], [4.1, 10.018, 20.478], [3.436, 10.268, 16.786], [1.921, 2.58, 18.0], [8.474, 7.942, 13.57], [5.229, 4.768, 16.385], [7.5, 8.243, 17.088], [8.816, 7.512, 16.904], [7.077, 2.17, 16.824], [7.049, 2.689, 18.266], [10.234, 5.033, 13.988], [10.193, 7.302, 12.041], [7.369, 6.733, 20.202], [7.516, 6.681, 22.723], [6.216, 2.63, 21.523], [3.717, 1.129, 15.849], [10.052, 6.784, 13.875], [4.778, 9.164, 16.618], [1.357, 8.207, 18.476]]}, "structure_after_r2SCAN": {"cell_angstrom": [10.5, 10.5, 31.0], "elements": "O O O Si O O O Si Si Si O O O O Si O O O O O O O O O O Si Si O O O Si Si O Si O O Si O O O Si Si Si O Si O O Si O O O O O O O O Si O Si O O Si Si O Si O Si Si O Si O O O Hf O O Hf O O Hf O O O Hf O O Hf Hf Hf O O Hf Hf O O O Hf Hf O O O O O O O Hf O Hf Hf Hf O O O O O O O Hf O O Hf O O Hf O Hf O O O Hf Hf O Hf O O O O O O O O Hf Hf O O O P O O O O O O O O P Mo Mo O O Mo O P P O O O O O O O Mo O O", "tags": "100111011010110110000010100110101110001000001010011100100010110000110111221221111112122221112211212222122111121212221111221121111111212112222121111111111111111111111111111111", "positions_angstrom": [[8.871, 1.395, 13.521], [8.244, 7.063, 5.314], [1.873, 1.411, 7.134], [4.111, 4.242, 12.126], [3.771, 5.822, 12.422], [2.553, 6.382, 10.286], [1.326, 9.439, 7.403], [6.738, 6.583, 10.758], [10.054, 2.697, 9.802], [7.905, 9.722, 8.61], [8.025, 3.988, 13.706], [9.821, 8.393, 6.592], [9.128, 9.9, 11.8], [2.947, 3.179, 12.312], [4.308, 3.884, 6.523], [2.246, 0.648, 11.916], [6.058, 2.204, 9.743], [9.495, 9.501, 8.939], [7.973, 9.884, 5.399], [5.726, 4.216, 5.799], [7.394, 2.097, 5.667], [3.8, 10.243, 7.628], [0.654, 2.48, 13.099], [7.485, 3.846, 7.716], [7.274, 5.78, 9.461], [7.238, 3.66, 6.103], [0.405, 1.994, 6.883], [1.038, 2.683, 10.501], [6.852, 5.719, 12.123], [1.698, 5.361, 7.87], [6.08, 0.753, 10.535], [2.68, 9.256, 8.25], [4.567, 4.134, 10.584], [3.166, 10.033, 11.159], [9.132, 1.801, 10.79], [7.784, 0.582, 7.729], [1.443, 4.853, 6.339], [3.001, 4.612, 5.828], [5.351, 3.815, 13.09], [8.394, 4.509, 5.324], [8.338, 4.94, 8.574], [3.43, 1.327, 7.523], [1.965, 6.646, 8.809], [0.536, 7.417, 8.866], [8.877, 8.335, 11.998], [4.382, 4.26, 8.127], [9.366, 4.176, 9.602], [0.031, 8.687, 7.995], [7.431, 8.528, 7.571], [2.405, 9.743, 9.761], [4.634, 0.177, 10.969], [6.934, 0.955, 11.888], [0.649, 3.451, 6.246], [0.347, 5.81, 5.536], [7.76, 7.828, 10.951], [4.195, 2.248, 6.436], [9.213, 5.822, 5.851], [9.158, 5.789, 7.478], [6.674, 4.713, 13.359], [9.852, 1.128, 6.003], [5.2, 7.078, 10.593], [1.702, 2.211, 11.936], [8.248, 0.815, 6.175], [3.086, 7.684, 8.19], [8.273, 8.459, 6.156], [10.147, 2.132, 8.278], [3.709, 6.996, 11.273], [4.764, 3.158, 9.33], [3.798, 1.894, 8.995], [8.549, 0.909, 12.032], [3.334, 8.51, 11.803], [6.836, 10.034, 9.757], [9.629, 1.277, 23.357], [5.706, 10.114, 24.058], [1.716, 5.131, 19.879], [4.432, 2.971, 25.256], [5.905, 6.435, 23.745], [10.624, 7.147, 20.304], [10.117, 8.065, 22.816], [2.649, 4.374, 21.62], [1.319, 2.833, 21.62], [9.249, 4.566, 20.466], [6.173, 0.85, 19.648], [3.325, 7.997, 25.002], [0.657, 0.188, 18.49], [1.537, 4.647, 23.562], [5.799, 2.901, 23.715], [8.259, 1.235, 24.894], [0.867, 6.644, 23.545], [10.295, 8.91, 16.893], [3.61, 1.099, 20.869], [7.589, 0.75, 21.273], [3.085, 4.65, 24.865], [3.886, 9.952, 25.45], [9.383, 4.158, 23.085], [5.584, 8.76, 19.26], [0.466, 2.846, 23.822], [0.483, 1.468, 20.222], [6.504, 8.383, 24.547], [7.354, 6.222, 25.243], [4.291, 4.554, 23.22], [6.819, 4.62, 23.338], [0.584, 10.343, 21.33], [9.219, 9.756, 24.856], [1.63, 8.592, 24.092], [10.314, 5.34, 19.132], [9.151, 1.672, 20.562], [8.932, 8.206, 21.04], [5.771, 2.983, 19.595], [8.48, 7.856, 24.417], [6.488, 4.797, 19.815], [9.628, 2.904, 25.375], [8.726, 2.559, 16.148], [1.954, 2.98, 25.428], [2.055, 6.406, 25.306], [1.609, 0.988, 23.887], [8.344, 9.685, 22.305], [7.653, 5.054, 21.455], [6.985, 0.91, 16.894], [8.215, 9.678, 19.709], [10.716, 10.085, 23.294], [4.358, 8.024, 23.344], [2.007, 9.898, 16.506], [3.161, 4.64, 18.313], [6.642, 0.292, 25.633], [5.768, 6.737, 19.728], [3.285, 8.931, 20.72], [3.897, 3.763, 20.201], [9.335, 6.917, 15.611], [2.171, 7.337, 20.18], [6.906, 9.826, 18.168], [0.66, 2.838, 15.936], [8.391, 4.548, 24.741], [5.648, 6.36, 21.63], [6.922, 1.173, 23.329], [2.27, 6.421, 21.986], [4.91, 3.775, 17.894], [7.152, 2.987, 25.224], [9.784, 6.28, 24.753], [4.308, 1.175, 23.38], [4.51, 6.263, 25.264], [9.685, 3.008, 14.289], [3.184, 1.371, 25.026], [3.748, 6.461, 19.188], [3.928, 0.358, 18.491], [9.453, 6.762, 18.004], [1.044, 9.489, 17.651], [1.127, 7.616, 14.381], [5.686, 10.003, 21.779], [3.82, 5.379, 16.408], [6.383, 3.261, 16.006], [6.237, 6.092, 17.531], [6.186, 5.545, 14.768], [10.452, 3.118, 18.505], [1.161, 4.878, 17.381], [0.954, 3.296, 17.316], [4.5, 10.219, 20.438], [3.845, 10.484, 16.752], [2.3, 2.773, 17.879], [8.583, 7.941, 13.549], [5.553, 4.985, 16.384], [7.909, 8.471, 17.06], [9.21, 7.716, 16.857], [7.403, 2.396, 16.827], [7.389, 2.898, 18.272], [10.423, 5.114, 13.916], [10.253, 7.387, 11.953], [7.759, 6.911, 20.15], [7.943, 6.878, 22.664], [6.609, 2.813, 21.486], [4.159, 1.334, 15.813], [10.243, 6.867, 13.78], [5.17, 9.364, 16.601], [1.687, 8.37, 18.442]]}, "run_times": ["melt and quench of 2 cells with the learned potential PET-MAD, 64 runs (174 atoms): 2,265 to 5,448 s each on 4 vCPUs (AMD EPYC, Intel Xeon).", "r²SCAN relaxation, 127 runs (174 atoms): 117 to 1,138 s each on 16 vCPUs (AMD EPYC, Intel Xeon).", "HSE06 single point, 4 runs (174 atoms): 547 to 857 s each on 16 vCPUs (AMD EPYC)."]}